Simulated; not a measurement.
{"material": "amorphous Al₂O₃", "defect": "Ga in place of Al", "method": "These results are calculated by density functional theory, in the hybrid HSE06 unless a key names another functional. The film is modelled by 6 periodic cells, with no surface, which were chosen from 8 for a low energy and a wide gap. First the learned potential PET-MAD-S 1.6 quenched them from the melt at about 60 K/ps, with springs to keep hot anions from pairing. r²SCAN then aged each by keeping whichever of over 100 local disturbances lowered it, and r²SCAN+rVV10 relaxed it to zero stress. Plain r²SCAN then relaxed its atoms once more. Each site is a random Al atom of a cell. The film only relaxes about the defect, and isn't melted or annealed with it, so an impurity that was there during growth may be bonded otherwise. Our plane-wave PAW DFT code relaxed each charge at fixed volume and spin, first in r²SCAN (500 eV) from distorted starts and from the neighbouring charges' structures, and then in HSE06 (450 eV) from the best of those, at the k-point (¼, ¼, ¼), with Γ too for the band edges. Spin–orbit coupling and zero-point motion are left out. Charged cells have Kumagai and Oba's correction, and vertical levels that of Gake et al., both in our own code, with the film's dielectric constants from perturbation theory in r²SCAN, at Γ in one to three of its cells.", "known_error": "In our tests, mostly on vacancies, H and main-group guests in oxides and nitrides, a site's thermodynamic level in HSE06 moved by 0.05 eV in VASP at the same structures (root mean square), by 0.2 in a cell four times as large, and by 0.2 with 60% more starts, which moved a mean of six sites by 0.1. Most hardly moved, and a few by 1 eV or more. Those starts moved HSE06's vertical levels by 0.4 eV, and formation energies in both HSE06 and r²SCAN by 0.2, apart from two sites in Si₃N₄. Where we compared them, HSE06's gaps of such cells lay from about 1.5 eV under measured ones (SiO₂ and AlN) to about 1 over (Nb₂O₅), so whether a level near an edge is in a real film's gap isn't settled.", "check_against_measurements": "In HSE06, eleven vertical levels in amorphous oxides were 0.9 eV from measured absorption, photoemission and detrapping energies (root mean square), which misses our bar of 0.6, though an absorption also has the attraction that these leave out. The error in a change was 1.2 eV, against 2.1 for predicting none. HSE06's thermodynamic levels in two silicate glasses failed against redox potentials in melts: under 80% of pairs were in order, and changes were worse than predicting none. A melt compensates each charge and these cells don't, and the errors follow the defect's charge, by about 1 eV for each unit.", "definitions": "A level is the Fermi level at which two relaxed charges are equal in energy, whatever barrier lies between them. A vertical level keeps the atoms of its first charge, and has no attraction between electron and hole. Each method's edges are its own highest filled and lowest empty levels of the same cell with nothing added. They can be tail states, and they and the film's own traps can lie on the miscoordinated atoms that a fast quench leaves. U is the level at which a charge gains an electron less that at which it loses one. It is given only at sites where every carrier is on or beside the defect, and the spin on the Ga changes in both steps with no bond between anions made or broken, so its mean needn't be the difference of the mean levels. A carrier counts as spread if under about half of it lies in a sphere of 15 atoms' volume. So small a cell can't hold a shallow, hydrogen-like state. A state with no unpaired electron is spin-restricted. Each method has its own state of each charge, which is the lowest that it found, except that one with a spread carrier has to be 0.7 eV lower to count, and one with a carrier trapped elsewhere 0.5 eV. Charges that weren't tried can be lower, as the film itself can trap further carriers. A bond is any contact within 0.45 Å of the covalent radii's sum that no third atom bridges at over 80°. Formation energies have the Fermi level at the method's own valence edge, and exchange atoms with α-Ga and fcc Al. They leave out what the glass itself gained, where undoing the defect shows a gain. If the Ga held all the change, its formal valence would be the charge plus 3. An atom's spin or share is that in its Voronoi cell.", "charges_tried": ["+1", "0", "−1", "−2"], "site": "5 of 6", "place_angstrom": [1.46, 7.59, 5.53], "bonds_of_the_Al_that_was_there_in_r2scan": "O at 1.73, O at 1.78, O at 1.89, O at 1.91, O at 1.94 Å", "the_host_cells_atoms_by_number_of_bonds_in_r2scan": {"Al": {"4": 24, "5": 18, "6": 2}, "O": {"2": 4, "3": 58, "4": 4}}, "structure_before_relaxing_made_from_the_r2scan_host": {"lattice_angstrom": [[10.76, 0.053, -0.124], [0.053, 10.451, 0.085], [-0.123, 0.085, 10.452]], "positions_angstrom": {"Al1": [5.57, 2.21, 2.63], "Al2": [6.56, 7.58, 10.44], "Al3": [8.26, 2.24, 7.97], "Al4": [1.29, 0.27, 4.81], "Al5": [3.82, 8.8, 1.04], "Al6": [1.55, 2.89, 6.32], "Al7": [9.18, 9.46, 0.87], "Al8": [4.74, 8.93, 8.48], "Al9": [5.71, 5.03, 8.74], "Al10": [4.79, 2.95, 6.31], "Al11": [0.52, 2.79, 3.82], "Al12": [7.01, 4.79, 1.19], "Al13": [9.42, 7.19, 7.05], "Al14": [5.37, 8.27, 4.06], "Al15": [2.75, 3.85, 2.06], "Al16": [10.48, 10.25, 8.64], "Al17": [10.44, 5.08, 5.86], "Al18": [2.83, 6.94, 2.74], "Al19": [4.54, 10.47, 5.92], "Al20": [7.46, 10.22, 8.78], "Al21": [10.41, 4.63, 1.31], "Al22": [8.62, 9.51, 6.16], "Al23": [3.4, 6.16, 10.21], "Al24": [3.14, 4.82, 4.74], "Al25": [3.12, 3.59, 9.37], "Al26": [5.78, 2.25, 10.0], "Al27": [2.93, 1.21, 8.31], "Al28": [8.92, 5.18, 9.27], "Al29": [6.13, 7.31, 6.44], "Al30": [8.54, 0.95, 3.16], "Al31": [6.01, 5.14, 3.85], "Al32": [3.06, 6.56, 7.48], "Al33": [6.32, 10.14, 1.97], "Al34": [1.05, 0.19, 1.58], "Al35": [1.97, 8.87, 8.66], "Al36": [7.49, 4.44, 6.65], "Al37": [0.41, 7.01, 9.93], "Al38": [7.26, 1.35, 5.45], "Al39": [3.32, 0.72, 3.01], "Al40": [8.61, 3.69, 3.66], "Al41": [7.81, 7.52, 2.64], "Al42": [0.09, 2.44, 9.64], "Al43": [0.0, 8.19, 3.4], "O44": [5.49, 1.46, 5.67], "O45": [1.37, 1.04, 3.14], "O46": [6.76, 8.82, 3.2], "O47": [6.01, 1.39, 1.1], "O48": [0.59, 1.65, 5.54], "O49": [2.71, 6.13, 5.79], "O50": [1.42, 7.17, 3.69], "O51": [3.29, 5.27, 3.04], "O52": [8.05, 2.66, 6.27], "O53": [7.42, 4.56, 4.71], "O54": [8.45, 0.11, 4.7], "O55": [7.04, 1.45, 9.08], "O56": [8.14, 3.91, 8.41], "O57": [0.55, 8.76, 9.71], "O58": [2.18, 8.19, 7.05], "O59": [5.66, 6.67, 4.78], "O60": [8.12, 8.06, 0.96], "O61": [2.06, 6.72, 9.09], "O62": [5.58, 8.93, 0.88], "O63": [3.78, 5.03, 8.49], "O64": [10.69, 9.37, 1.88], "O65": [9.83, 6.63, 8.74], "O66": [9.94, 9.14, 7.24], "O67": [5.09, 0.41, 3.1], "O68": [5.96, 3.98, 10.24], "O69": [1.73, 2.61, 9.02], "O70": [7.2, 2.04, 3.66], "O71": [0.63, 9.15, 4.82], "O72": [3.06, 0.19, 4.79], "O73": [4.6, 7.49, 7.51], "O74": [3.69, 2.42, 2.53], "O75": [8.96, 9.92, 9.63], "O76": [0.31, 1.04, 0.32], "O77": [3.44, 9.02, 9.66], "O78": [9.87, 1.58, 8.32], "O79": [6.56, 5.89, 7.41], "O80": [1.49, 0.12, 8.21], "O81": [6.68, 6.2, 2.35], "O82": [2.82, 10.17, 1.64], "O83": [3.09, 4.43, 0.42], "O84": [3.17, 2.38, 6.88], "O85": [5.46, 9.03, 5.64], "O86": [3.96, 8.22, 3.06], "O87": [7.87, 7.94, 6.38], "O88": [8.11, 0.08, 1.75], "O89": [8.69, 4.37, 1.95], "O90": [10.12, 4.03, 10.1], "O91": [0.2, 6.18, 1.0], "O92": [7.58, 5.92, 10.23], "O93": [5.14, 6.53, 10.01], "O94": [4.21, 10.43, 7.67], "O95": [2.98, 7.2, 1.03], "O96": [8.94, 5.47, 6.64], "O97": [10.19, 4.22, 4.36], "O98": [4.72, 4.14, 5.0], "O99": [0.75, 4.2, 7.04], "O100": [7.59, 0.22, 7.0], "O101": [0.03, 6.78, 6.06], "O102": [9.26, 7.51, 3.5], "O103": [5.93, 3.94, 2.46], "O104": [5.82, 3.59, 7.51], "O105": [4.11, 2.1, 9.4], "O106": [0.99, 3.67, 2.22], "O107": [6.44, 8.82, 8.99], "O108": [2.01, 3.51, 4.68], "O109": [9.7, 2.19, 3.15], "Ga110": [1.46, 7.59, 5.53]}}, "gap_in_hse06_ev": 5.31, "gap_in_r2scan_ev": 4.22, "levels": [{"charges": "+1/0", "above_valence_edge_in_hse06_ev": 0.53, "below_conduction_edge_in_hse06_ev": 4.78, "above_valence_edge_in_r2scan_ev": -0.16, "notes_on_hse06": ["Here a carrier lies mainly on the film's atoms beyond the defect's first neighbours at charge +1, in a trap that the film has anyway or that the defect made."]}, {"charges": "0/−1", "above_valence_edge_in_hse06_ev": 5.1, "below_conduction_edge_in_hse06_ev": 0.21, "above_valence_edge_in_r2scan_ev": 4.16}, {"charges": "−1/−2", "above_valence_edge_in_hse06_ev": 3.69, "below_conduction_edge_in_hse06_ev": 1.62, "above_valence_edge_in_r2scan_ev": 2.79}, {"charges": "0/−2", "above_valence_edge_in_hse06_ev": 4.4, "below_conduction_edge_in_hse06_ev": 0.91, "above_valence_edge_in_r2scan_ev": 3.48}], "vertical_levels": [{"from_charge": "−1", "to_charge": "0", "above_valence_edge_in_hse06_ev": 3.05, "below_conduction_edge_in_hse06_ev": 2.26}, {"from_charge": "−1", "to_charge": "−2", "above_valence_edge_in_hse06_ev": 6.25, "below_conduction_edge_in_hse06_ev": -0.94, "notes_on_hse06": ["Here it lies within the conduction band."]}, {"from_charge": "−2", "to_charge": "−1", "above_valence_edge_in_hse06_ev": 1.81, "below_conduction_edge_in_hse06_ev": 3.51}], "u_by_charge_in_hse06_ev": {"−1": -1.41}, "states_in_hse06": [{"charge": "+1", "unpaired_electrons": 1, "carriers": "some trapped elsewhere in the film", "lowest_of_the_charges_tried_at_fermi_levels": "below 0.53 eV", "formation_energy_in_r2scan_ev": 3.34, "correction_included_in_hse06_ev": 0.3, "bonds_of_the_added_Ga": "O at 1.82, O at 1.83, O at 1.95, O at 1.97, O at 2.02 Å", "atoms_with_most_spin": [{"atom": "O96", "spin": 0.66, "from_the_added_atom_angstrom": 4.2, "bonds": "Al at 1.79, Al at 1.83, Al at 2.03 Å"}, {"atom": "O56", "spin": 0.27, "from_the_added_atom_angstrom": 6.0, "bonds": "Al at 1.75, Al at 1.79, Al at 1.97 Å"}], "other_minima": [{"uncorrected_energy_over_this_in_hse06_ev": 0.38, "unpaired_electrons": 1}], "unpaired_electrons_tried_in_either_method": [1], "starts": {"HSE06": 3, "r²SCAN": 9}, "largest_force_ev_per_angstrom": 0.039, "relaxed_positions_of_atoms_that_moved_over_0.15_angstrom": {"Al36": [7.34, 4.41, 6.58], "O56": [8.3, 4.04, 8.26]}}, {"charge": "0", "unpaired_electrons": 0, "lowest_of_the_charges_tried_at_fermi_levels": "above 0.53 eV and below 4.40 eV", "formation_energy_in_r2scan_ev": 3.17, "bonds_of_the_added_Ga": "O at 1.79, O at 1.83, O at 1.95, O at 1.98, O at 2.03 Å", "unpaired_electrons_tried_in_either_method": [0], "starts": {"HSE06": 1, "r²SCAN": 11}, "largest_force_ev_per_angstrom": 0.025}, {"charge": "−1", "unpaired_electrons": 1, "carriers": "on or beside the defect", "formation_energy_in_r2scan_ev": 7.33, "correction_included_in_hse06_ev": 0.16, "bonds_of_the_added_Ga": "O at 1.87, O at 1.92, O at 2.14, O at 2.17, O at 2.18 Å", "atoms_with_most_spin": [{"atom": "Ga110", "spin": 0.48}], "other_minima": [{"uncorrected_energy_over_this_in_hse06_ev": 0.14, "unpaired_electrons": 1}], "unpaired_electrons_tried_in_either_method": [1], "starts": {"HSE06": 2, "r²SCAN": 14}, "largest_force_ev_per_angstrom": 0.039, "relaxed_positions_of_atoms_that_moved_over_0.15_angstrom": {"Al17": [10.58, 5.19, 5.77], "Al24": [3.26, 4.76, 4.82], "Al36": [7.69, 4.51, 6.52], "O49": [2.8, 5.9, 5.99], "O50": [1.28, 7.09, 3.45], "O56": [8.2, 3.99, 8.3], "O58": [2.27, 8.13, 7.27], "O61": [2.06, 6.58, 9.19], "O71": [0.47, 9.27, 4.7], "O79": [6.49, 5.67, 7.26], "O91": [0.09, 6.13, 0.91], "O96": [9.05, 5.58, 6.48], "O98": [4.84, 4.08, 5.11], "O101": [0.18, 6.87, 6.03], "O104": [5.66, 3.31, 7.88], "O105": [4.03, 2.03, 9.52], "Ga110": [1.74, 7.73, 5.48]}}, {"charge": "−2", "unpaired_electrons": 0, "carriers": "on or beside the defect", "lowest_of_the_charges_tried_at_fermi_levels": "above 4.40 eV", "formation_energy_in_r2scan_ev": 10.13, "correction_included_in_hse06_ev": 0.66, "bonds_of_the_added_Ga": "O at 1.85, O at 1.93, Al at 2.45 Å", "unpaired_electrons_tried_in_either_method": [0, 2], "starts": {"HSE06": 1, "r²SCAN": 21}, "largest_force_ev_per_angstrom": 0.039, "relaxed_positions_of_atoms_that_moved_over_0.15_angstrom": {"Al3": [8.29, 2.1, 7.82], "Al4": [1.03, 0.09, 4.8], "Al22": [8.79, 9.66, 5.96], "Al30": [8.89, 0.54, 3.46], "Al35": [2.01, 8.96, 8.79], "Al38": [7.04, 1.55, 5.24], "Al43": [-0.03, 7.46, 2.54], "O44": [5.39, 1.48, 5.78], "O45": [1.28, 0.92, 3.12], "O49": [2.81, 5.93, 5.96], "O50": [1.37, 7.3, 3.5], "O54": [7.71, 0.08, 4.68], "O58": [2.21, 8.09, 7.32], "O61": [2.01, 6.51, 9.24], "O64": [10.7, 9.18, 1.69], "O70": [7.07, 2.27, 3.62], "O71": [-0.69, 10.0, 4.68], "O88": [8.19, 0.05, 1.9], "O91": [0.1, 6.27, 1.12], "O100": [7.96, 0.33, 7.1], "O102": [9.3, 7.19, 3.25], "O103": [5.8, 4.02, 2.37], "O109": [9.59, 2.11, 3.28], "Ga110": [1.23, 8.22, 5.66]}}]}